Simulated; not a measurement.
{"formula": "PdPb2", "space_group": "I4/mcm", "property": "sound speeds, the Debye temperature, and rough estimates of the thermal conductivity", "method": {"name": "Christoffel's equation for sound, starting from the crystal as relaxed in vdW-DF2", "program": "VASP 6.6.1", "run_in": "vdW-DF2", "by_quantity": ["Debye temperature, longitudinal speed of sound, transverse speed of sound: vdW-DF2, from the elastic constants"], "in_general": "The elastic constants, from strained cells in the ground state's own method, give the speeds and the Debye temperature. Cahill's model gives the conductivity of a glass, and Slack's formula a rough one for the crystal, with no scattering calculated and the anharmonicity guessed from Poisson's ratio. In our test on 51 measured crystals, with r²SCAN's elastic constants, Slack's was typically off by a factor of 2.6, either way. The ground state's own program gives the stresses. Our own scripts fit the elastic constants to them, and apply the published formulas."}, "values": {"longitudinal_sound_speed_of_a_polycrystal_in_km/s": 2.36, "shear_sound_speed_of_a_polycrystal_in_km/s": 0.89, "Debye_mean_of_the_sound_speeds_in_km/s": 1.0, "highest_sound_speed_in_any_direction_in_km/s": 2.5, "lowest_sound_speed_in_any_direction_in_km/s": 0.69, "acoustic_impedance_of_a_polycrystal_in_MRayl": 24.6, "Debye_temperature_from_the_elastic_constants_in_K": 99, "least_lattice_thermal_conductivity_at_300_K_by_Cahill's_model_in_W/(m_K)": 0.25, "lattice_thermal_conductivity_at_300_K_by_Slack's_formula_in_W/(m_K)": null}, "structure": {"cell": {"a": 7.321, "c": 6.199}, "sites": [["Pd", "4a", 0, 0, 0.25], ["Pb", "8h", 0.1633, 0.6633, 0]], "relaxed_in": "vdW-DF2", "starting_structure": "a measured one from the Crystallography Open Database"}, "notes_on_the_results": {"notes": ["Sound, from the elastic constants by VASP's vdW-DF2: in a polycrystal 2.36 km/s lengthwise and 0.89 in shear, from a bulk modulus of 46.8 GPa, a shear modulus of 8.3 GPa and a density of 10.41 g/cm³. Its acoustic impedance is 24.6 MRayl.", "The three waves' speeds in km/s are 2.50, 1.01 and 0.69 along a; 2.41, 0.69 and 0.69 along c. Over all directions they range from 0.69 to 2.50.", "Debye temperature: 99 K, from a mean speed of 1.00 km/s, which is over the single crystal's directions and weights the slowest waves most.", "Cahill's model gives 0.25 W/(m K) at 300 K for the conductivity that its lattice would have as a glass, which is roughly the least that it could have.", "In vdW-DF2 it is a metal, whose electrons carry and scatter heat, so Slack's estimate is left out."]}, "run_times": {"this_calculation": ["The learned potential PET-OMat, finite-difference Hessian to precondition DFT's relaxation, 4 runs (6 atoms): 10 to 11 s each on 4 vCPUs (AMD EPYC), summing to 43 s.", "VASP, vdW-DF2 relaxation in a fixed cell for the elastic constants, 4 runs (6 atoms, 11×11×11 k-mesh): from 10 min (3 steps) to 35 min (6 steps) on 16 vCPUs (Intel Xeon), summing to 81 min.", "Together these used 22 vCPU-hours."]}}